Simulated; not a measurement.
{"formula": "CsScMo2O8", "space_group": "P-3m1", "property": "point defect", "of": {"defect": "Tb on Sc's site"}, "method": {"name": "DD-RSH-CAM supercell at one k-point, with the atoms held where r²SCAN left them after a search in PBEsol, and corrected for its size, with the 4f electrons of Tb held in the core, as many as Tb³⁺ has", "program": "VASP 6.6.1, with our DFT code for the band gap and the permittivities, and pydefect 0.10.1 for the correction", "known_error": "This sort of defect wasn't checked systematically, but donors' levels deeper than 0.1 eV were 0.4 eV from measured ones on average, and anion vacancies' 0.2 eV; any level at which the 4f shell of Tb gains or loses an electron is missing, and so is any charge that needs one."}, "notes": ["Charges from +2 to −2 were calculated, in a supercell of 48 atoms whose images lie 10.0 Å apart. There, at one mean-value k-point, away from Γ, VASP relaxed 16 defect structures with PBEsol, and then, with r²SCAN, the best at each charge that the defect held. A relaxation stops, often at its first step in the second functional, once it is predicted to gain under 4 meV more in the first or 8 meV in the second, and that gain is counted. One that runs out of steps may have up to 50 meV left. The size correction (after Kumagai and Oba) uses a static permittivity of 5.5 to 8.4 by axis.", "The 4f electrons of Tb are held in the core, so any band edge, level or trapping that they would bring is left out.", "An electron that might trap itself beside it wasn't sought. Only the nearest neighbours are listed, so longer bonds may be left out.", "The remaining notes are on the crystal's structure and ground state.", "In a wide-gap oxide of Ti, V, Nb, Ta, Mo or W, the gap in r²SCAN is typically 0 to 15% below the measured edge of absorption, by our tests."], "caution": "Some of these results are doubtful; see the notes after them.", "values": {"host_band_gap_eV": 7.61, "stable_charges": null, "transition_levels": [{"charges": "+1/0", "above_valence_band_eV": null, "below_conduction_band_eV": null}]}, "structure": {"cell": {"a": 5.837, "c": 8.083}, "sites": [["Cs", "1a", 0, 0, 0], ["Sc", "1b", 0, 0, 0.5], ["Mo", "2d", "1/3", "2/3", 0.2777], ["O", "2d", "1/3", "2/3", 0.0646], ["O", "6i", 0.1662, 0.8338, 0.3464]], "relaxed_in": "r²SCAN", "starting_structure": "a calculated one from the Materials Cloud three-dimensional crystals database, as copied in the data set Massive Atomic Diversity"}, "ground_state": {"method": "r²SCAN", "program": "our DFT code", "energy_above_hull_meV_per_atom": 0, "magnetic_order": "none"}, "notes_on_the_results": {"notes": ["VASP then ran DD-RSH-CAM on two of the defect's structures and on the perfect cell, with the atoms held. Those are the states that were stable in r²SCAN or might become so, and the hybrid hasn't tested any other charge. The valence-band top is the perfect cell's highest level, moved by r²SCAN's step from its k-point to the true top, and the gap of 7.6 eV is DD-RSH-CAM's by our DFT code. DD-RSH-CAM's share of exact exchange falls from 100% at short range to 34% at long range, which is the inverse of the crystal's electronic permittivity, and is half way between at 0.4 Å. Where a band edge is made of d levels whose shell isn't full, DD-RSH-CAM's gap can be far too wide: by 1 to 3 eV in the monoxides from MnO to NiO (Liu et al., 2020, J. Phys.: Condens. Matter 32, 015502). In our tests it is 0.7 eV too wide in TiO₂, whose shell is empty, and in LiCoO₂, whose cobalt has no moment, it is 6.5 eV where HSE06 gives 4.2.", "The study in r²SCAN has these doubts. A hole traps itself beside it by 0.75 eV, and in the perfect crystal by 0.67 eV, so the defect hardly binds it, and the energy and levels at a charge of +1 aren't counted. The hybrid ran only on its structures, so a level beside a charge of +1 isn't settled here either.", "As the Fermi level rises through the gap, the defect's charge seems to go from +1 to 0. (+1/0) isn't settled, and came out 2.05 eV above the valence-band top and 5.56 eV below the conduction-band bottom. No negative state was found to be stable in the gap.", "Counting from the valence-band top, the study from r²SCAN's energies, in HSE06's gap of 5.2 eV, has (+1/0) at 0.75 eV. That puts (+1/0) 4.45 eV below HSE06's conduction-band bottom. That study's energy at a charge of +1 isn't plain r²SCAN's, whose self-interaction tends to spread a carrier. The trapped hole's energy is taken from its orbital, as calculated in the same structure without that carrier. Not all of that study's levels are settled.", "At a charge of 0, it has 6 O at 2.24 Å, where Sc had 6 O at 2.09 Å. At a charge of +1, with one unpaired electron and 65% of the atoms' spin on one O, it has 6 O at 2.21 to 2.40 Å, where Sc had 6 O at 2.09 Å.", "At a charge of +1, DD-RSH-CAM leaves a force of 3.5 eV/Å, net of any in the perfect cell, on an atom, so that state might gain up to some tenths of an eV by relaxing. With self-interaction taken out, the study in r²SCAN traps a hole 0.75 eV from the valence-band top, at a charge of +1. Methods can differ by half an eV or more on such a carrier, even on one structure."]}, "run_times": {"this_property": ["Our DFT code, r²SCAN DFPT permittivity and Born charges with their ground state (12 atoms, 48 k-points, further k-points of its own for the field's response): 13 s on 16 vCPUs (AMD EPYC).", "Our DFT code, RPA@r²SCAN dielectric matrix at one q-point with its ground state (12 atoms, 4 k-points, 995 empty bands, 150 eV screening cutoff): 22 s on 16 vCPUs (Intel Xeon).", "Our DFT code, DD-RSH-CAM single point (12 atoms, 36 k-points): 33 s on 16 vCPUs (AMD EPYC).", "Our DFT code, r²SCAN single point (12 atoms, 48 k-points): 6 s on 4 vCPUs (AMD EPYC).", "Our DFT code, HSE06 single point (12 atoms, 36 k-points): 18 s on 16 vCPUs (AMD EPYC).", "Our DFT code, r²SCAN single point with band energies (12 atoms, 100 k-points, bands at 4 k-points): 7 s on 4 vCPUs (AMD EPYC).", "Our DFT code, r²SCAN DFPT Γ-point phonons, permittivity and Born charges with their ground state (12 atoms, 48 k-points, further k-points of its own for the field's response): 25 s on 16 vCPUs (AMD EPYC).", "pydefect, finite-size charge corrections, 18 runs: 2 to 4 s each on 4 vCPUs, summing to 39 s.", "Its runs, timed or not, include those on the perfect crystal, and the semilocal search for the defect's structures."]}}